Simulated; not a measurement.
{"formula": "Ag3NpF8", "space_group": "I4/mmm", "property": "optical response and colour of a metal", "method": {"name": "r²SCAN+U (U = 1 eV on Np)", "program": "dft", "known_error": "In our tests on 21 metals, its reflectance near 633 nm missed the measured one by 4 percentage points in the median, but by 19 to 28 in copper, TiN and AuAl₂, and in an earlier test by 38 in VN."}, "notes": ["The spectrum is that of independent particles, without local fields or spin–orbit coupling. The free electrons' damping isn't calculated, but taken as 0.1 eV. The transitions between bands are smeared by 0.1 eV, and their lifetimes, which would smooth peaks and dips, are left out.", "A reflectance is a flat surface's at normal incidence, and the colour is that of its mirror reflection in daylight. They and ε are means over polarisations. The film is free-standing and has that mean ε, and the sunlight is AM1.5G. The sphere is far smaller than the wavelength, and a value for a range is a mean over photon energy.", "The lowest plasmon is taken as the first energy at which ε₁ rises through zero with an ε₂ under 2, or under 5 if that zero is sharp. The strongest peak of energy loss can lie far higher.", "The remaining notes are on the crystal's structure and ground state.", "The ground state's moments on neptunium are the spins alone, without the orbital moments that spin–orbit coupling brings. The real moments on neptunium, and their order, may be quite different, or they may vanish.", "r²SCAN+U can choose the wrong magnetic order, or give one to a crystal that really has none."], "caution": "Some of these results are doubtful; see the notes after them.", "values": {"unscreened_plasma_energy_of_free_electrons_eV": 0.89, "least_unscreened_plasma_energy_over_polarisations_eV": 0.31, "polarisation_of_plasmon_and_onset": "across c", "lowest_plasmon_eV": 1.01, "interband_onset_eV": null, "width_of_clear_window_above_plasmon_eV": 5.28, "reflectance_percent": {"450 nm": 7, "550 nm": 5, "633 nm": 5, "650 nm": 4}, "permittivity_at_633_nm": {"ε1": 2.4, "ε2": 0.04}, "interband_ε2": {"0.5 eV": 5.5, "0.75 eV": 1.6, "1 eV": 0.05, "1.25 eV": 0.22, "1.5 eV": 0.07, "2 eV": 0.07, "3 eV": 0.58, "5 eV": 0.43}, "colour_CIELAB": {"L*": 28, "a*": 1, "b*": -6, "C*": 6}, "sunlight_absorbed_by_an_opaque_piece_percent": 87, "daylight_through_a_10_nm_film_percent": 97, "width_of_hyperbolic_range_eV": 0.03, "absorption_of_a_small_sphere_in_water_um2_per_um3": {"400 to 700 nm": 1.9, "700 to 1350 nm": 1.0}, "mean_interband_ε2_from_800_to_2500_nm": 0.99}, "structure": {"cell": {"a": 5.568, "c": 11.142}, "sites": [["Ag", "2a", 0, 0, 0], ["Ag", "4d", 0, 0.5, 0.25], ["Np", "2b", 0, 0, 0.5], ["F", "16m", 0.2345, 0.2345, 0.3833]], "relaxed_in": "r²SCAN+U (U = 1 eV on Np)", "starting_structure": "a calculated one, made by putting other elements into a structure from the Materials Project or the Crystallography Open Database and relaxing it with the learned potential PET-OMat"}, "ground_state": {"method": "r²SCAN+U", "program": "dft", "energy_above_hull_meV_per_atom": 5, "magnetic_order": "ferromagnetic"}, "notes_on_the_results": {"notes": ["The free electrons' plasma energy is 0.89 eV (1.1 across c and 0.3 along c). The plasmon is given for light polarised across c, where the crystal conducts best. With the transitions between bands, the lowest plasmon lies at 1.01 eV, where that polarisation's ε₁ rises through zero and ε₂, with the free electrons' part, is 0.16. By axis, the lowest plasmons are: 1.01 eV across c and 0.95 eV along c.", "Up to 8 eV, the mean ε₂ of the transitions between bands has local peaks of 0.70 at 3.1 eV, 0.63 at 4.4 eV and 2.0 at 7.0 eV. For light polarised across c, the ε₂ of the transitions between bands is already over 1 at 0.3 eV, the lowest energy that is looked at, so no onset is given. But it falls under 1 higher up. Counting only energies below 5 eV, it stays there longest from 0.80 eV, and that stretch ends at 6.30 eV. It stays under 1 from the plasmon up to 6.30 eV, which is a clear window of 5.28 eV.", "Between 0.5 and 5 eV, a small sphere of it in water absorbs with its most prominent peak at 0.77 eV, where its cross-section for each volume is 42 μm² per μm³ and ε is −3.0 + 1.6i for the polarisation that absorbs most. The sphere's plasmon needs ε₁ near −3.5 and a small ε₂.", "From 0.96 eV to 1.01 eV, ε₁ is negative for one polarisation and positive for another. But to count as hyperbolic it has to be larger in size than ε₂ in both, and no such range is 0.05 eV wide. Within that stretch it comes nearest at 0.97 eV, where ε is −0.40 + 0.19i across c and 0.14 + 0.06i along c.", "r²SCAN+U puts the filled d bands of Ag too high, so any transitions from them begin too low, in a true metal by some tenths of an eV. These are the figures of the magnetic order that is given, and can change much with that order. The plasma energy and colour can be far off if the moments are false. Correlation, which makes the electrons of a narrow f band heavier, is left out, so the real plasma energies are probably lower. r²SCAN+U misplaces the f levels of Np, so the transitions from or to them are unreliable.", "Along the direction that has next to no free electrons, ε₁ is negative near 0.8 eV, just above a strong transition between bands. Local fields would move that resonance up, and its lifetime, which the smearing here gives no far tail, would weaken it. So a contrast, a colour or a hyperbolic range that rests on it is unreliable.", "The remaining notes are on the crystal's structure and ground state.", "The ground state's Fermi level lies about 0.1 eV below a gap of about 1.8 eV, with 1 hole between them for every 12 atoms.", "The crystal comes out as a metal with its U, which suits insulators: a U favours moments, and an order of charges or orbitals that would open a gap can be missed."]}, "run_times": {"this_property": ["r²SCAN+U single point with independent-particle optics (12 atoms, 600 k-points, 66 empty bands, k·p interpolation between the k-points, spin-polarised): 7.6 min on 16 vCPUs (Intel Xeon)."]}}